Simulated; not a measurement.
{"formula": "HfZr2Mn9", "space_group": "P3m1", "property": "altermagnetism and spin splitting", "method": {"name": "r²SCAN", "program": "dft", "known_error": "Its classing of a given order agreed with a second analysis for all 137 antiferromagnets in our tests, so it is as sure as the calculated order and structure."}, "notes": ["The values leave out spin–orbit coupling.", "The remaining notes are on the crystal's structure and ground state.", "A non-collinear magnetic order, of which none was calculated, may be lower.", "r²SCAN can give a metal moments that are too large, or that the real one lacks, and can choose the wrong order.", "r²SCAN's large moments on Mn made several metals' volumes over 5% too large in our tests."], "caution": "The crystal's structure or ground state is in some doubt; see the notes after the results.", "values": {"is_altermagnet": false, "largest_spin_moment_within_a_sphere_μB": 4.04}, "structure": {"cell": {"a": 5.177, "c": 8.244}, "sites": [["Hf", "1a", 0, 0, 0], ["Zr", "1b", "1/3", "2/3", 0.1463], ["Zr", "1b", "1/3", "2/3", 0.5115], ["Mn", "1a", 0, 0, 0.6379], ["Mn", "1c", "2/3", "1/3", 0.0752], ["Mn", "1c", "2/3", "1/3", 0.5767], ["Mn", "3d", 0.4953, 0.5047, 0.8243], ["Mn", "3d", 0.8378, 0.1622, 0.3246]], "relaxed_in": "r²SCAN", "starting_structure": "a calculated one, made by putting other elements into a structure from the Materials Project or the Crystallography Open Database and relaxing it with the learned potential PET-OMat"}, "ground_state": {"method": "r²SCAN", "program": "dft", "energy_above_hull_meV_per_atom": 36, "magnetic_order": "antiferromagnetic"}, "notes_on_the_results": {"notes": ["In the calculated order, spins are opposed in 2/3 of the Mn4–Mn4 pairs at 2.52 Å and in 2/3 of the Mn5–Mn5 pairs at 2.52 Å. An element's sites are numbered as they come in the structure. The real crystal's pattern can be another.", "It isn't an altermagnet, since a translation takes one spin's atoms to the other's, which makes the two spins' bands the same at every k-point. None of the orders that were searched is one.", "The remaining notes are on the crystal's structure and ground state.", "In its magnetic order, a distortion strains the crystal by up to 1.1% and shifts atoms by up to 0.07 Å, which is averaged out in the structure that is given."]}}